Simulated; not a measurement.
{"formula": "RuIrGaGe", "space_group": "F-43m", "property": "plasma frequency and Fermi velocity", "method": {"name": "r²SCAN", "program": "The DFT code and BoltzTraP2 26.3.1", "known_error": "In our tests on 28 metals, its plasma frequencies missed the measured ones by 13% in the median and were mostly too high, most of all in the magnets Fe and FeSn, at 1.7 and 2.6 times the measured."}, "notes": ["BoltzTraP2 interpolated the bands from 328 irreducible k-points. The sums over the Fermi surface are at 300 K, without spin–orbit coupling. The plasma frequency is Drude's, unscreened. All electrons are taken to have one mean free path λ, which isn't calculated. Correlations that make electrons heavier are left out."], "values": {"plasma_frequency_eV": 4.14, "rms_fermi_velocity_1e5_m_per_s": 8.76, "resistivity_times_mean_free_path_1e-16_ohm_m2": 27.5}, "structure": {"cell": {"a": 6.039}, "sites": [["Ru", "4a", 0, 0, 0], ["Ir", "4b", 0.5, 0.5, 0.5], ["Ga", "4c", 0.25, 0.25, 0.25], ["Ge", "4d", 0.75, 0.75, 0.75]], "relaxed_in": "r²SCAN", "starting_structure": "a calculated one from the Alexandria database"}, "ground_state": {"method": "r²SCAN", "program": "dft", "energy_above_hull_meV_per_atom": 82, "magnetic_order": "none"}, "notes_on_the_results": {"notes": ["On their own k-mesh, these sums have 0.12 states per eV and atom at the Fermi level."]}, "run_times": {"this_property": ["r²SCAN single point with band energies, 5 runs (4 atoms, 9×9×9 k-mesh): from 7 s (bands at 56 k-points) to 17 s (bands at 320 k-points) on 4 vCPUs, summing to 53 s.", "BoltzTraP2, band interpolation and Boltzmann transport, 3 runs (4 atoms, 5 bands): from 9 s (56 irreducible k-points) to 11 s (120 irreducible k-points) on 4 vCPUs (AMD EPYC), summing to 30 s.", "Together these used 5.5 vCPU-minutes."]}}